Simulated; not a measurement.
{"material": "amorphous SiO₂/largely crystalline HfO₂ with an oxide layer of 50% V and 50% Zr", "family": "dipole layers between amorphous silica and largely crystalline hafnia", "design": {"dopant": "V", "codopant": "Zr", "share": 50}, "added_cations_1e14_per_cm2": {"V": 3.63, "Zr": 3.63}, "method": "Learned potentials made this structure. NEP89 quenched the two films, and PET-MAD relaxed them, and then, with every mass set to 25 u, melted the middle of the stack at 5000 K, held it at 3200 K for 4.5 ps, cooled it to 1400 K in 9 ps and then to 100 K, and relaxed it. r²SCAN at 500 eV (PAW, Γ point, dipole correction) then relaxed it for up to 12 steps, towards 0.12 eV/Å. Atoms tagged 0 stayed where the potentials put them, and those tagged 2 moved as one body. The undoped stacks' and crystalline oxides' values were calculated beforehand in the DFT code, with the same PAW files. A threshold shift is the vacuum step of a blank, which is the same stack with a layer of HfO₂, less this stack's.", "check_against_measurements": "This method missed its check: for six elements, differences between mean shifts were 0.32 V off, where 0.25 was allowed and predicting no change gives 0.44. That supports a large change's direction, and not its size. The other quantities are unchecked. No measured shift was compared for V. No measured shift was compared for Zr.", "limits": "There is no silicon channel, gate metal or fixed charge, and the layer was put at the interface by hand. The potentials have no explicit long-range electrostatics. PET-MAD's energies favour large dipoles more than r²SCAN's do, so it probably exaggerates differences between layers. The slab's free faces can set its gap. The melt's height is fixed by an assumed volume for each oxide, which the added thickness mostly repeats.", "note": "This is one small glass. Its step scatters from glass to glass by 0.6 to 1.2 V, depending on the layer, so only the mean of many is a prediction. A state's shares are as the DFT code divides it among the atoms, and another division would give other shares.", "zero_of_the_shifts": "The blank only adds HfO₂ to HfO₂, which should shift nothing, yet its vacuum step lies 0.26 ± 0.05 V from that of the stack with no layer, for an unknown cause. So the zero of these shifts is unsure by about that much, and those from the blank were mostly more negative than the measured ones. This layer's mean shift is negative from the blank and positive from the stack with no layer, so the calculation doesn't show which way it moves a threshold.", "threshold_shift_of_all_cells_V": {"mean": -0.211, "standard_error": 0.069, "cells": 127, "mean_from_the_stack_with_no_layer": 0.052}, "r2SCAN": {"vacuum_step_hafnia_less_silica_eV": -1.952, "slab_gap_eV": 2.013, "highest_filled_state_shares": {"O": 0.93, "Si": 0.0, "Hf": 0.06, "Zr": 0.0, "V": 0.0}, "lowest_empty_state_shares": {"O": 0.26, "Si": 0.01, "Hf": 0.02, "Zr": 0.01, "V": 0.71}, "threshold_shift_V": 0.326, "largest_force_left_eV_per_angstrom": 0.116, "dopants": {"V": {"effective_coordination_number": 3.8, "oxygen_bond_angstrom": 1.743, "share_of_its_oxygens_on_Si": 0.22, "share_of_its_oxygens_on_Hf": 0.44}, "Zr": {"effective_coordination_number": 4.67, "oxygen_bond_angstrom": 2.031, "share_of_its_oxygens_on_Si": 0.41, "share_of_its_oxygens_on_Hf": 0.35}}, "Si_O_Si_bridges": 41, "oxygens_on_one_Si": 14, "O_O_bonds": 0}, "structure_from_the_learned_potentials": {"cell_angstrom": [10.5, 10.5, 30.0], "elements": "O Si O O O O O O O O O O O Si Si Si O O Si Si O O O O Si Si O Si Si O Si O Si O O O O Si O Si Si O O O Si O O O O O Si O O O O O O O Si O Si O Si O O Si Si Si Si O O O O Hf O O O Hf O O O Hf O O Hf O O Hf Hf O O Hf O O O O Hf O O O O Hf Hf O Hf O Hf Hf O Hf O O O Hf O O Hf O O Hf O O O Hf Hf O Hf O O O O Hf Hf O O Hf O O O O O Hf O O Zr O O O O O Zr O O O O Zr O V O O O O O O V O Zr O V V", "tags": "10011000111011110011001000001110011011000111110101101001111000011100110012112122211122112221111112212122222121121222112122112111221221122111222111111111111111111111111111", "positions_angstrom": [[4.163, 10.368, 13.321], [8.002, 7.991, 6.377], [7.133, 3.147, 7.748], [7.842, 6.587, 9.871], [2.435, 5.301, 11.22], [8.863, 3.274, 5.84], [6.727, 7.056, 5.99], [1.797, 2.548, 8.827], [8.496, 7.368, 13.126], [3.849, 5.366, 13.486], [2.951, 7.85, 13.472], [3.029, 1.208, 6.913], [0.36, 0.551, 10.009], [5.445, 10.02, 12.412], [3.382, 6.609, 14.473], [5.072, 2.847, 15.793], [7.755, 9.486, 5.715], [6.931, 1.698, 5.491], [5.334, 4.69, 13.347], [1.62, 8.792, 13.209], [6.109, 5.636, 8.123], [7.339, 0.576, 7.851], [0.282, 3.131, 10.798], [2.779, 5.827, 8.729], [5.842, 5.8, 6.536], [6.678, 1.872, 8.618], [9.803, 2.257, 8.296], [6.895, 0.259, 6.293], [4.493, 8.844, 9.757], [0.34, 8.055, 13.864], [9.865, 6.77, 13.785], [10.271, 7.116, 8.508], [10.006, 3.238, 6.977], [1.214, 9.097, 11.65], [5.533, 3.496, 12.229], [5.298, 10.439, 6.295], [6.335, 5.948, 13.133], [6.652, 2.357, 11.815], [10.113, 4.796, 7.423], [2.876, 5.554, 7.129], [8.895, 7.682, 9.167], [6.876, 2.158, 10.21], [8.004, 2.719, 12.594], [4.906, 9.892, 10.91], [6.94, 7.39, 13.575], [2.073, 6.378, 15.383], [8.03, 8.326, 7.962], [5.018, 5.783, 10.402], [1.516, 6.285, 6.544], [3.962, 4.624, 20.465], [10.395, 9.838, 10.998], [4.183, 9.732, 8.461], [6.197, 8.662, 12.88], [0.881, 2.665, 6.328], [4.234, 6.1, 6.405], [9.425, 8.781, 10.23], [4.177, 1.774, 15.0], [3.372, 7.787, 10.279], [3.383, 6.136, 10.207], [3.01, 3.944, 6.935], [10.464, 6.344, 7.084], [6.355, 4.455, 5.721], [4.367, 0.51, 7.498], [10.433, 5.527, 12.948], [9.523, 10.48, 12.2], [6.234, 6.459, 9.499], [2.219, 2.569, 7.247], [7.271, 3.165, 6.135], [0.393, 2.115, 9.541], [5.797, 8.0, 9.349], [9.401, 7.14, 6.078], [5.075, 1.674, 8.401], [7.02, 7.413, 20.817], [9.123, 10.141, 24.081], [2.372, 1.853, 18.725], [0.609, 7.36, 20.802], [5.623, 8.678, 22.688], [8.692, 8.582, 16.119], [2.123, 0.901, 22.501], [2.124, 3.426, 22.689], [7.373, 0.935, 24.457], [7.294, 3.541, 19.225], [5.42, 7.32, 18.561], [5.923, 4.891, 18.498], [7.372, 7.559, 22.977], [3.871, 6.185, 24.449], [10.325, 9.01, 17.12], [0.483, 8.452, 18.93], [2.123, 10.143, 24.082], [3.874, 8.993, 24.509], [9.121, 0.895, 22.498], [7.189, 8.546, 19.132], [9.096, 7.946, 19.545], [5.164, 9.63, 19.545], [0.108, 2.437, 13.412], [8.596, 1.951, 18.562], [5.739, 0.842, 20.425], [3.873, 0.935, 24.452], [2.123, 8.676, 22.69], [1.623, 1.718, 15.505], [5.624, 6.152, 22.496], [1.914, 0.869, 20.306], [3.873, 2.31, 22.982], [9.123, 3.421, 22.693], [5.623, 4.894, 24.078], [7.37, 3.745, 24.507], [3.871, 7.562, 22.979], [9.142, 1.006, 20.344], [7.372, 8.993, 24.504], [3.787, 3.195, 18.908], [3.88, 7.234, 20.784], [0.374, 3.742, 24.507], [7.388, 2.194, 20.875], [5.624, 10.144, 24.081], [9.124, 8.672, 22.689], [0.37, 6.183, 24.457], [9.315, 5.996, 20.368], [0.397, 4.888, 20.529], [9.126, 6.145, 22.496], [2.166, 5.84, 20.379], [2.117, 6.15, 22.498], [3.874, 3.744, 24.507], [0.337, 2.041, 20.893], [6.092, 6.261, 16.796], [0.372, 7.556, 22.983], [0.095, 10.293, 19.742], [5.54, 5.997, 20.348], [9.504, 6.635, 15.415], [0.374, 8.992, 24.509], [7.372, 6.186, 24.449], [2.275, 7.169, 18.625], [2.122, 4.894, 24.08], [7.372, 2.308, 22.983], [6.402, 2.058, 16.313], [3.858, 1.743, 20.812], [0.373, 2.307, 22.981], [5.623, 3.427, 22.687], [8.399, 10.32, 15.05], [10.44, 6.487, 17.934], [2.451, 9.478, 19.653], [5.626, 0.901, 22.5], [9.123, 4.893, 24.081], [0.371, 0.933, 24.453], [5.668, 2.229, 18.982], [1.203, 4.097, 12.289], [7.663, 4.89, 16.346], [5.626, 4.032, 14.813], [7.65, 9.786, 17.488], [4.545, 6.701, 15.62], [8.83, 4.789, 18.614], [8.058, 1.158, 16.71], [9.308, 2.184, 15.509], [6.944, 7.564, 15.194], [7.541, 10.219, 20.278], [7.799, 7.185, 17.493], [1.596, 5.714, 17.144], [2.653, 2.122, 12.777], [0.569, 2.896, 15.094], [7.408, 4.885, 20.674], [2.322, 4.614, 18.586], [6.415, 0.842, 12.479], [4.191, 3.511, 16.949], [1.735, 10.222, 13.974], [3.718, 9.019, 17.369], [2.982, 1.03, 13.943], [1.593, 4.05, 14.425], [8.958, 1.259, 13.543], [10.493, 4.357, 16.48], [3.793, 8.579, 18.876], [9.157, 5.399, 16.952]]}, "structure_after_r2SCAN": {"cell_angstrom": [10.5, 10.5, 30.0], "elements": "O Si O O O O O O O O O O O Si Si Si O O Si Si O O O O Si Si O Si Si O Si O Si O O O O Si O Si Si O O O Si O O O O O Si O O O O O O O Si O Si O Si O O Si Si Si Si O O O O Hf O O O Hf O O O Hf O O Hf O O Hf Hf O O Hf O O O O Hf O O O O Hf Hf O Hf O Hf Hf O Hf O O O Hf O O Hf O O Hf O O O Hf Hf O Hf O O O O Hf Hf O O Hf O O O O O Hf O O Zr O O O O O Zr O O O O Zr O V O O O O O O V O Zr O V V", "tags": "10011000111011110011001000001110011011000111110101101001111000011100110012112122211122112221111112212122222121121222112122112111221221122111222111111111111111111111111111", "positions_angstrom": [[4.268, 10.388, 13.369], [8.002, 7.991, 6.377], [7.133, 3.147, 7.748], [7.848, 6.588, 9.87], [2.45, 5.314, 11.195], [8.863, 3.274, 5.84], [6.727, 7.056, 5.99], [1.797, 2.548, 8.827], [8.579, 7.46, 12.994], [3.938, 5.486, 13.344], [3.017, 7.951, 13.33], [3.029, 1.208, 6.913], [0.382, 0.539, 9.922], [5.484, 10.084, 12.36], [3.439, 6.711, 14.322], [5.126, 3.008, 15.667], [7.755, 9.486, 5.715], [6.931, 1.698, 5.491], [5.406, 4.795, 13.218], [1.677, 8.872, 13.102], [6.109, 5.636, 8.123], [7.339, 0.576, 7.851], [0.254, 3.116, 10.77], [2.779, 5.827, 8.729], [5.842, 5.8, 6.536], [6.678, 1.872, 8.618], [9.803, 2.257, 8.296], [6.895, 0.259, 6.293], [4.496, 8.863, 9.76], [0.404, 8.123, 13.756], [9.929, 6.842, 13.665], [10.271, 7.116, 8.508], [10.006, 3.238, 6.977], [1.26, 9.151, 11.551], [5.574, 3.551, 12.164], [5.298, 10.439, 6.295], [6.433, 6.02, 12.956], [6.692, 2.411, 11.776], [10.113, 4.796, 7.423], [2.876, 5.554, 7.129], [8.895, 7.682, 9.167], [6.917, 2.172, 10.188], [8.045, 2.799, 12.542], [4.863, 9.952, 10.893], [7.018, 7.459, 13.412], [2.099, 6.441, 15.172], [8.03, 8.326, 7.962], [5.024, 5.787, 10.392], [1.516, 6.285, 6.544], [4.008, 4.784, 20.3], [10.418, 9.854, 10.924], [4.183, 9.732, 8.461], [6.273, 8.725, 12.734], [0.881, 2.665, 6.328], [4.234, 6.1, 6.405], [9.422, 8.786, 10.221], [4.234, 1.964, 14.843], [3.383, 7.795, 10.271], [3.402, 6.148, 10.188], [3.01, 3.944, 6.935], [10.464, 6.344, 7.084], [6.355, 4.455, 5.721], [4.367, 0.51, 7.498], [10.459, 5.563, 12.871], [9.572, 10.532, 12.122], [6.241, 6.47, 9.494], [2.219, 2.569, 7.247], [7.271, 3.165, 6.135], [0.394, 2.112, 9.515], [5.812, 8.019, 9.384], [9.401, 7.14, 6.078], [5.075, 1.674, 8.401], [7.072, 7.555, 20.625], [9.158, 10.297, 23.878], [2.393, 2.004, 18.527], [0.653, 7.519, 20.592], [5.658, 8.834, 22.485], [8.734, 8.681, 15.948], [2.158, 1.056, 22.298], [2.159, 3.582, 22.486], [7.409, 1.09, 24.254], [7.334, 3.691, 19.033], [5.448, 7.474, 18.367], [5.966, 5.041, 18.321], [7.407, 7.715, 22.775], [3.906, 6.341, 24.246], [10.362, 9.144, 16.92], [0.531, 8.608, 18.723], [2.158, 10.299, 23.88], [3.909, 9.149, 24.306], [9.156, 1.051, 22.295], [7.225, 8.691, 18.949], [9.143, 8.103, 19.347], [5.196, 9.79, 19.344], [0.201, 2.474, 13.338], [8.633, 2.1, 18.377], [5.782, 0.99, 20.229], [3.908, 1.091, 24.25], [2.158, 8.832, 22.487], [1.711, 1.765, 15.448], [5.659, 6.308, 22.293], [1.944, 1.011, 20.099], [3.908, 2.466, 22.779], [9.158, 3.577, 22.49], [5.658, 5.05, 23.875], [7.405, 3.901, 24.305], [3.907, 7.717, 22.776], [9.187, 1.157, 20.148], [7.407, 9.149, 24.301], [3.813, 3.334, 18.761], [3.919, 7.401, 20.589], [0.409, 3.898, 24.305], [7.431, 2.345, 20.678], [5.659, 10.3, 23.878], [9.16, 8.828, 22.487], [0.405, 6.339, 24.255], [9.356, 6.161, 20.173], [0.432, 5.055, 20.37], [9.162, 6.3, 22.294], [2.201, 6.002, 20.195], [2.152, 6.305, 22.296], [3.909, 3.9, 24.304], [0.373, 2.185, 20.691], [6.144, 6.38, 16.628], [0.408, 7.712, 22.78], [0.128, 10.448, 19.516], [5.576, 6.146, 20.16], [9.551, 6.721, 15.286], [0.409, 9.148, 24.306], [7.408, 6.342, 24.246], [2.345, 7.323, 18.414], [2.158, 5.049, 23.878], [7.407, 2.464, 22.78], [6.456, 2.225, 16.191], [3.889, 1.905, 20.608], [0.408, 2.463, 22.779], [5.658, 3.583, 22.484], [8.43, 10.422, 14.902], [10.511, 6.615, 17.756], [2.493, 9.636, 19.441], [5.661, 1.057, 22.298], [9.158, 5.048, 23.878], [0.406, 1.088, 24.25], [5.704, 2.383, 18.806], [1.203, 4.124, 12.213], [7.743, 4.986, 16.209], [5.7, 4.21, 14.716], [7.681, 9.897, 17.305], [4.565, 6.824, 15.495], [8.895, 4.934, 18.462], [8.089, 1.263, 16.564], [9.405, 2.255, 15.415], [6.993, 7.627, 15.029], [7.578, 10.375, 20.067], [7.836, 7.305, 17.328], [1.678, 5.845, 16.973], [2.726, 2.088, 12.639], [0.67, 2.942, 15.019], [7.431, 5.024, 20.492], [2.349, 4.749, 18.442], [6.449, 0.904, 12.429], [4.228, 3.678, 16.805], [1.79, 10.291, 13.884], [3.77, 9.196, 17.167], [3.058, 1.08, 13.863], [1.704, 4.081, 14.316], [9.032, 1.335, 13.438], [10.577, 4.457, 16.346], [3.84, 8.729, 18.667], [9.237, 5.503, 16.793]]}, "run_times": ["melt and quench of 2 cells with the learned potential PET-MAD, 64 runs (170 atoms): 2,926 to 6,431 s each on 4 vCPUs (AMD EPYC, Intel Xeon).", "r²SCAN relaxation, 128 runs (170 atoms): 110 to 1,240 s each on 16 vCPUs (AMD EPYC, Intel Xeon).", "HSE06 single point, 3 runs (170 atoms): 637 to 2,384 s each on 16 vCPUs (AMD EPYC, Intel Xeon)."]}